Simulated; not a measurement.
{"formula": "YInO3", "space_group": "P6_3cm", "property": "refractive index and optical absorption", "method": {"name": "r²SCAN by independent particles, moved to HSE06's gap, without excitons, local fields, phonons or spin–orbit coupling", "program": "dft", "known_error": "In our tests on 54 crystals with direct gaps over 1.2 eV, it missed the refractive index measured below the gap by 3% on average, while Abbe numbers were about a quarter too high, and absorption near the edge was often only half the measured."}, "notes": ["The onsets share the error of HSE06's gap. In our tests on 31 oxides and halides of Zn, Cd, Ga, In, Ge, Sn or Sb, HSE06's gap was nearly always narrower than the measured one, by 0.55 eV on average.", "The remaining notes are on the crystal's structure and ground state.", "The gap in r²SCAN is typically 20 to 30% too narrow, by our tests."], "caution": "The crystal's structure or ground state is in some doubt; see the notes after the results.", "values": {"refractive_index_at_long_wavelengths": 1.94, "electronic_permittivity": 3.77, "refractive_index_at_589_nm": 1.99, "refractive_index_at_589_nm_by_polarisation": {"across c": 1.98, "along c": 2.0}, "birefringence_at_long_wavelengths": 0.014, "birefringence_at_589_nm": 0.018, "abbe_number": 29, "onset_of_direct_absorption_at_1_per_μm_eV": 3.91, "onset_above_band_gap_eV": 0.34, "onset_of_direct_absorption_at_10_per_μm_eV": 4.55, "direct_absorption_at_589_nm_per_μm": 0, "efficiency_of_an_ideal_solar_cell_0.5_μm_thick_by_direct_absorption_percent": 0.1}, "structure": {"cell": {"a": 6.288, "c": 12.27}, "sites": [["Y", "2a", 0, 0, 0], ["Y", "4b", "1/3", "2/3", 0.0357], ["In", "6c", 0.3334, 0, 0.2703], ["O", "2a", 0, 0, 0.3023], ["O", "4b", "1/3", "2/3", 0.2422], ["O", "6c", 0.3059, 0, 0.0991], ["O", "6c", 0.3623, 0, 0.4397]], "relaxed_in": "r²SCAN", "starting_structure": "a measured one from the Crystallography Open Database"}, "ground_state": {"method": "r²SCAN", "program": "dft", "energy_above_hull_meV_per_atom": 4, "magnetic_order": "none"}, "notes_on_the_results": {"notes": ["Every transition is moved up by 1.01 eV, which makes the least direct gap 3.87 eV, as in HSE06. The band gap in HSE06 is 3.57 eV, and without phonons nothing is absorbed between the two.", "The transition across r²SCAN's least direct gap, at Γ, is allowed: its Kane energy 2|p|²/m is 2.8 eV, as a mean over polarisations (4.2 across c and 0.00 along c). That is summed over the 4 transitions within about 0.03 eV of the lowest.", "Some polarisation reaches 1 per μm at 3.90 eV, and at 4.14 eV all of them do, a spread of 0.24 eV. By axis, it is first reached at 3.90 eV across c and 4.14 eV along c.", "Up to 11 eV, the mean ε₂, smoothed, has peaks of 2.2 at 5.4 eV and 4.4 at 9.7 eV.", "The remaining notes are on the crystal's structure and ground state.", "Learned potentials relaxed some other structures of this formula and put them higher, and DFT didn't calculate them, so one may still be lower."]}, "run_times": {"this_property": ["HSE06 single point with band energies (30 atoms, 32 k-points, bands at 1 k-point): 86 s on 16 vCPUs (AMD EPYC).", "r²SCAN single point with independent-particle optics, 2 runs (30 atoms, 75 k-points): 30 s (1 k-point for the optics, 77 empty bands) and 9.8 min (120 empty bands) on 4 vCPUs (AMD EPYC).", "Together these used 64 vCPU-minutes."]}}